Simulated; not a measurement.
{"formula": "Y8Ge3AsTe4", "space_group": "R-3m", "property": "surface energy and work function", "of": {"face": "(0 1 -1 2)", "terminations": ["2 Y, with GeAsTe2 at 0.13 Å beneath it as cut", "2 Y, with Ge2Te2 at 0.11 Å beneath it as cut"]}, "method": {"name": "r²SCAN+rVV10 on a slab", "program": "dft", "known_error": "In our r²SCAN tests, work functions were 0.2 eV too low on average and up to 0.7 (37 faces of 16 crystals), and five elements' mean surface energies within 21% of measurement; compounds' are untested."}, "notes": ["The surface stress is rough: in our test on one face of a metal, it went from 0.8 to 1.9 N/m with the mesh and the thickness.", "The cut breaks 5.5 Y–Te (3.12 to 3.15 Å), 4.1 Y–Ge (2.88 to 2.89 Å) and 1.4 Y–As (2.90 Å) bonds per nm², for the two new faces together.", "The slab's two sides differ, so its energy and stress are their means, and any pair of numbers is in the order of the terminations.", "The slab is bare and stoichiometric. A learned potential (PET-OMat) chose its cut and starting positions, from which r²SCAN+rVV10 relaxed it, with its middle held. A reconstruction may have been missed, and no other thickness was tried.", "The values leave out spin–orbit coupling."], "structure": {"cell": {"a": 8.446, "c": 21.154}, "sites": [["Y", "6c", 0, 0, 0.24], ["Y", "18h", 0.1651, 0.8349, 0.0937], ["Ge", "9d", 0.5, 0, 0.5], ["As", "3b", 0, 0, 0.5], ["Te", "3a", 0, 0, 0], ["Te", "9e", 0.5, 0, 0]], "relaxed_in": "r²SCAN+rVV10", "starting_structure": "a calculated one from the Alexandria database", "slab": {"atoms": 32, "thickness_A": 12.0, "surface_cell": {"a": 8.45, "b": 8.57, "gamma": 90.0}}}, "values": {"mean_surface_energy_J_per_m2": 0.82, "work_function_eV": [3.43, 3.65], "mean_tensile_surface_stress_averaged_over_directions_N_per_m": 1.2, "outer_atoms_move_out_from_slab_middle_A": [{"Y": -0.18}, {"Y": -0.14}]}, "ground_state": {"method": "r²SCAN+rVV10", "program": "dft", "energy_above_hull_meV_per_atom": 0, "magnetic_order": "none"}, "run_times": {"this_property": ["The learned potential PET-OMat, first guess at the structure, which DFT may not use (16 atoms): 7 s on 4 vCPUs (AMD EPYC).", "The learned potential PET-OMat, screening and relaxations of candidate slabs, 3 runs (at most 112 atoms): from 33 s (1 face) to 2.7 min (13 faces) on 16 vCPUs, summing to 4.0 min.", "r²SCAN+rVV10 relaxation in a fixed cell, 3 runs (32 atoms, 25 k-points, cell with vacuum): from 47 s (4 steps) to 2.5 min (5 steps) on 16 vCPUs (Intel Xeon), summing to 4.9 min.", "r²SCAN+rVV10 single point, 6 runs: from 53 s (16 atoms, 490 k-points) to 2.3 min (16 atoms, 539 k-points) on 16 vCPUs (Intel Xeon), summing to 7.5 min.", "Together these used 4.4 vCPU-hours.", "These runs were for 3 cuts of its faces together."]}}